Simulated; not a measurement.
{"formula": "Ni2P2O7", "space_group": "P2_1/c", "property": "orbital make-up of the electronic states", "method": {"name": "r²SCAN+U (U = 2.4 eV on Ni), with Löwdin's projections of the states", "program": "our DFT code", "known_error": "In our tests on eleven compounds of Cr to Ni, VASP's U, which acts on other orbitals than our DFT code's, gave the d states 1 to 9 points more of the valence edge, in one made the lowest empty state another band's, and moved the d states' centre up by up to 0.4 eV and the anion's p down by up to 0.6 in the five where those were compared, while another choice of orbitals often changes a share by 10 to 60% of itself."}, "notes": ["Our DFT code projects the states on free atoms' orbitals, made orthogonal by Löwdin's method, and our own script averages over energy, so counts and shares are approximate.", "A shell's centre is the mean energy of the middle 80% of its filled states, over all its element's atoms, and its marks are the means around their 10% and 90% points. Its count includes its share of the bonds, so a formally empty shell has one too.", "Energies are from the valence-band top, and states are counted down to −12 eV. A shell may have gaps between its marks, so its centre is a mean and needn't be a level. Weight in a distant band can pull a mark far out, and the centre too.", "The U lowers the filled states of the shell that it acts on and raises the empty ones, so these figures depend on its size.", "The shares of the highest filled and the lowest empty state are means over any states that are degenerate with them. Those within 0.3 eV can differ, since a flatter band nearby can outweigh that state.", "The rest of the states lies in shells that aren't named, such as most elements' outer s, or in no orbital, as between the atoms. Most metals' empty p shells aren't projected on, so their neighbours' counts and shares take in part of that weight.", "The remaining notes are on the crystal's structure and ground state.", "In our tests on oxides of divalent Mn or Ni, the gap in r²SCAN with a U was mostly too narrow, by up to 1.8 eV.", "r²SCAN+U can choose the wrong magnetic order, or give one to a crystal that really has none."], "caution": "Some of these results are doubtful; see the notes after them.", "structure": {"cell": {"a": 4.474, "b": 9.902, "c": 5.209, "beta": 97.39}, "sites": [["Ni", "4e", 0.4031, 0.1565, 0.5818], ["P", "4e", 0.1426, 0.6119, 0.3428], ["O", "2a", 0, 0, 0], ["O", "4e", 0.1165, 0.2046, 0.2605], ["O", "4e", 0.2864, 0.5425, 0.1271], ["O", "4e", 0.3817, 0.6788, 0.5369]], "relaxed_in": "r²SCAN+U (U = 2.4 eV on Ni)", "starting_structure": "a measured one from the Crystallography Open Database"}, "values": {"filled_shells": {"Ni 3d": {"electrons_per_atom": 8.2, "centre_eV": -2.35, "lower_mark_eV": -5.0, "upper_mark_eV": -0.7}, "P 3p": {"electrons_per_atom": 1.1, "centre_eV": -5.91, "lower_mark_eV": -10.1, "upper_mark_eV": -2.4}, "O 2p": {"electrons_per_atom": 5.1, "centre_eV": -3.36, "lower_mark_eV": -7.3, "upper_mark_eV": -0.6}}, "shares_within_0.3_eV_of_the_valence_band_top_percent": {"O 2p": 75, "Ni 3d": 23, "the rest": 2}, "shares_within_0.3_eV_of_the_conduction_band_bottom_percent": {"Ni 3d": 88, "O 2p": 7, "P 3p": 1, "the rest": 4}, "shares_of_the_highest_filled_state_percent": {"O 2p": 73, "Ni 3d": 24, "P 3p": 1, "the rest": 2}, "shares_of_the_lowest_empty_state_percent": {"Ni 3d": 88, "O 2p": 6, "P 3p": 3, "the rest": 4}}, "ground_state": {"method": "r²SCAN+U", "program": "our DFT code", "energy_above_hull_meV_per_atom": 0, "magnetic_order": "antiferromagnetic"}, "notes_on_the_results": {"notes": ["What a shell has below the lowest energy that is counted, as in the 2s bands of N, O and F, is left out, so its count can be short. That limit may run through a band here, so the marks and centres of P 3p may depend on it."]}, "run_times": {"this_property": ["Our DFT code, r²SCAN+U single point with density of states (22 atoms, 90 k-points, 858-point k-mesh for the density of states, spin-polarised): 3.1 min on 16 vCPUs (AMD EPYC)."]}}